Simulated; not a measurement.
{"formula": "La4O4Se3", "space_group": "Amm2", "property": "electronic permittivity and Born charges", "method": {"name": "HSE06 perturbation theory, with the ions held, on the structure from r²SCAN", "program": "dft", "known_error": "In our tests of HSE06 on 19 crystals without moments, the electronic permittivity was typically 2% from the measured one, and at worst 35% too low."}, "notes": ["Those differ slightly, which adds to the error of any difference between the runs, and can by itself fail a check.", "The structure's stability wasn't tested in HSE06.", "The remaining notes are on the crystal's structure and ground state.", "The gap in r²SCAN is typically 20 to 30% too narrow, by our tests."], "caution": "Some of these results are doubtful; see the notes after them.", "values": {"electronic_permittivity": null, "refractive_index": null, "principal_refractive_indices": null, "birefringence": null, "reflectance_below_the_gap": null, "electronic_polarisability_Å3_per_formula_unit": null, "electronic_permittivity_tensor": null, "born_charges_e": null}, "structure": {"cell": {"a": 8.57, "b": 4.107, "c": 13.242}, "sites": [["La", "2a", 0, 0, 0], ["La", "2b", 0.5, 0, 0.0174], ["La", "4c", 0.2368, 0, 0.6844], ["O", "2a", 0, 0, 0.5864], ["O", "2b", 0.5, 0, 0.6148], ["O", "4c", 0.2439, 0, 0.0892], ["Se", "2a", 0, 0, 0.3105], ["Se", "4c", 0.3549, 0, 0.3568]], "relaxed_in": "r²SCAN", "starting_structure": "a measured one from the Crystallography Open Database"}, "ground_state": {"method": "r²SCAN", "program": "dft", "energy_above_hull_meV_per_atom": 0, "magnetic_order": "none"}, "notes_on_the_results": {"notes": ["The numbers that follow are only as calculated, and are too unsure to count as results. The response to a field didn't converge with the k-points of our usual mesh, nor with those of a finer one.", "Electronic permittivity ε∞, with the ions held: 9.47 along a, 5.11 along b and 4.73 along c, with a mean of 6.44. Well below the gap and above the vibrations, the mean gives a refractive index of 2.537, and the birefringence is 0.901.", "Born charges in e, as means over directions, with their range over an element's sites: La +3.90 to +4.38, O −2.93 to −2.89, Se −3.33 to −0.88."]}, "run_times": {"this_property": ["HSE06 single point (11 atoms, 24 k-points): 16 s on 16 vCPUs (AMD EPYC).", "HSE06 DFPT permittivity and Born charges with their ground state (11 atoms, 24 k-points): 13 min on 16 vCPUs (AMD EPYC).", "HSE06 DFPT permittivity and Born charges with their ground state (11 atoms, 96 k-points): 28 min on 32 vCPUs (AMD EPYC).", "r²SCAN DFPT permittivity and Born charges with their ground state (11 atoms, 24 k-points): 85 s on 4 vCPUs (AMD EPYC).", "r²SCAN DFPT permittivity and Born charges with their ground state, 2 runs (11 atoms): 37 s (96 k-points) and 2.2 min (80 k-points, 605-point k-mesh for the density and further k-points of its own for the field's response) on 16 vCPUs (AMD EPYC).", "Together these used 19 vCPU-hours."]}}